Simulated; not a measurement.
{"material": "amorphous La₀.₉Ba₀.₁O₁.₄₅ on 4H-SiC", "family": "amorphous insulators on GaN and silicon carbide", "design": {"channel": "4H-SiC", "host": "La", "guest": "Ba", "share": 0.1, "nitrogen": 0}, "what": "one cell of amorphous La₀.₉Ba₀.₁O₁.₄₅", "formula": "Ba4La34O55", "method": "Quenched from the melt with the learned potential PET-MAD, which also gave the vibrations, and relaxed with its cell in r²SCAN (our DFT code). The gap with vibrations is from one snapshot, so its difference from the gap at rest is noisy. A gap is at Γ. It passes over one filled level for every 20 anions, and up to as many empty ones that are spread over fewer than ten atoms. The optical permittivity is from r²SCAN in VASP.", "check_against_measurements": {"summary": "Barriers for holes were compared with 18 photoemission values from three groups, mostly of simple oxides on GaN. A change of insulator within one group's values was 0.63 eV off, against 1.03 eV for predicting no change, but among the metal oxides alone it was hardly better than predicting no change. Barriers for electrons failed the same check (1.6 eV off, no better than no change), and oxynitrides, the interface's own dipole and the other properties are unchecked.", "properties": {"barrier for holes": {"bar": "missed, with an error in a change of 0.63 eV, where 0.5 was allowed and predicting no change gives 1.03", "least_change_taken_as_resolved": "0.65 eV"}}, "failed": {"barrier for electrons": "an error in a change of 1.63 eV, against a bar of 0.50 and 1.60 for predicting no change"}}, "known_limit": "Against 12 measured cases on GaN and SiC, ten of this method's conduction edges were within about 0.8 eV, as often high as low. MgO's was about 3 eV too low, and that of an oxide of Al and Ti 1.5 eV too high. So a change in the barrier for electrons between insulators was no better than predicting none.", "caveats": ["By our own rule, a cell is partly crystallised if its cations' strongest Bragg peak is over half a perfect crystal's. Glassy ones have 0.15 to 0.4 of it, and some lie between.", "The hybrid's gaps of these glasses can miss those of real films by about 2 eV either way. Silica's is 9.9 eV against a measured 8.9 (Afanas'ev and Stesmans, 2000), and MgO's barriers on GaN are 2.3 eV for holes and 0.1 for electrons, against a measured 1.2 and 2.8 (Supardan and colleagues, 2019)."], "quench_ps": 13.8, "partly_crystallised": false, "density_g_cm3": 5.912, "optical_permittivity_zz": 4.12, "gap_ev": {"r2scan": 3.46, "hse06": 4.453, "dielectric_dependent_pbe0": 5.13, "dielectric_dependent_pbe0_with_vibrations": 4.793}, "cations": {"Ba": {"anions_around": 5.75, "median_bond_angstrom": 2.765}, "La": {"anions_around": 6.206, "median_bond_angstrom": 2.461}}, "largest_force_left_ev_angstrom": 0.054, "structure_from_learned_potential": {"lattice_angstrom": [[12.062, 0.0, 0.0], [0.0, 12.062, 0.0], [0.0, 0.0, 12.062]], "sites_fractional": [["La", 0.1158, 0.7584, 0.7025], ["La", 0.7644, 0.2665, 0.7058], ["O", 0.2263, 0.2345, 0.9471], ["Ba", 0.3775, 0.2808, 0.7511], ["O", 0.0022, 0.8825, 0.5222], ["O", 0.2493, 0.6526, 0.7943], ["O", 0.4461, 0.3742, 0.3314], ["La", 0.0386, 0.9177, 0.0913], ["O", 0.9917, 0.1577, 0.51], ["La", 0.6181, 0.2526, 0.9854], ["O", 0.2588, 0.9231, 0.3714], ["O", 0.4975, 0.9178, 0.5943], ["La", 0.029, 0.2442, 0.8832], ["La", 0.8883, 0.7326, 0.9104], ["O", 0.7694, 0.6181, 0.8082], ["O", 0.8097, 0.2379, 0.9194], ["O", 0.2358, 0.5144, 0.0492], ["O", 0.1479, 0.1652, 0.7506], ["O", 0.2074, 0.3909, 0.2703], ["O", 0.2134, 0.3993, 0.5019], ["Ba", 0.5297, 0.775, 0.3664], ["O", 0.0181, 0.8772, 0.2741], ["La", 0.3144, 0.958, 0.5707], ["O", 0.9436, 0.3825, 0.7607], ["La", 0.6581, 0.9575, 0.0979], ["O", 0.7272, 0.9063, 0.4385], ["La", 0.849, 0.7751, 0.3399], ["O", 0.8514, 0.5961, 0.0555], ["O", 0.1958, 0.9325, 0.7377], ["La", 0.7878, 0.499, 0.2334], ["Ba", 0.5772, 0.4716, 0.4803], ["La", 0.6128, 0.6629, 0.0645], ["La", 0.0791, 0.0549, 0.3678], ["La", 0.8551, 0.2568, 0.4136], ["O", 0.6996, 0.3665, 0.3425], ["O", 0.4556, 0.2373, 0.1062], ["La", 0.6105, 0.0427, 0.5041], ["O", 0.9336, 0.3757, 0.2637], ["O", 0.9339, 0.8792, 0.7715], ["La", 0.0912, 0.3056, 0.6176], ["La", 0.3484, 0.5387, 0.2631], ["La", 0.0418, 0.0328, 0.6541], ["O", 0.8404, 0.8914, 0.0285], ["O", 0.8116, 0.6866, 0.5184], ["O", 0.9438, 0.615, 0.2934], ["La", 0.886, 0.2279, 0.1266], ["O", 0.7076, 0.9862, 0.7022], ["O", 0.224, 0.1511, 0.2504], ["O", 0.9175, 0.139, 0.7463], ["O", 0.9478, 0.3971, 0.5153], ["O", 0.4085, 0.6064, 0.4328], ["La", 0.5707, 0.2425, 0.2659], ["La", 0.0684, 0.4788, 0.3827], ["La", 0.1391, 0.7663, 0.4058], ["O", 0.7022, 0.1391, 0.1476], ["O", 0.4045, 0.0634, 0.7894], ["O", 0.7484, 0.3681, 0.0963], ["O", 0.2543, 0.7755, 0.5644], ["O", 0.9927, 0.0884, 0.997], ["La", 0.3015, 0.2583, 0.3989], ["La", 0.2936, 0.563, 0.5964], ["La", 0.8187, 0.8524, 0.6072], ["La", 0.1431, 0.509, 0.8694], ["La", 0.827, 0.4515, 0.9326], ["O", 0.0872, 0.6156, 0.5417], ["O", 0.6354, 0.0542, 0.9319], ["O", 0.4506, 0.6614, 0.155], ["O", 0.697, 0.6909, 0.2523], ["O", 0.5969, 0.3144, 0.8037], ["O", 0.2115, 0.4115, 0.7321], ["O", 0.2405, 0.9396, 0.0592], ["O", 0.4503, 0.4698, 0.6563], ["La", 0.3472, 0.0046, 0.2236], ["La", 0.2454, 0.0488, 0.8864], ["Ba", 0.3072, 0.7297, 0.003], ["La", 0.2711, 0.3093, 0.108], ["O", 0.9313, 0.1278, 0.2785], ["O", 0.5645, 0.8135, 0.9552], ["O", 0.0058, 0.4057, 0.0053], ["O", 0.7074, 0.2007, 0.5335], ["O", 0.2154, 0.1247, 0.5196], ["O", 0.5184, 0.9248, 0.2159], ["La", 0.5953, 0.5158, 0.7764], ["La", 0.0532, 0.5744, 0.1268], ["O", 0.6077, 0.5036, 0.9637], ["La", 0.5461, 0.9387, 0.7968], ["O", 0.0664, 0.735, 0.0195], ["La", 0.8283, 0.0319, 0.8755], ["La", 0.893, 0.546, 0.6396], ["O", 0.4656, 0.1222, 0.3821], ["O", 0.7231, 0.4462, 0.6482], ["O", 0.1774, 0.6296, 0.2767], ["O", 0.0039, 0.6237, 0.7941]]}, "structure_after_r2scan": {"lattice_angstrom": [[11.716, -0.261, -0.073], [-0.261, 12.145, 0.336], [-0.073, 0.336, 12.161]], "sites_fractional": [["La", 0.1211, 0.7561, 0.6893], ["La", 0.7593, 0.2175, 0.7156], ["O", 0.2435, 0.2308, 0.9355], ["Ba", 0.3933, 0.2971, 0.7821], ["O", 0.078, 0.9064, 0.5166], ["O", 0.2389, 0.636, 0.7809], ["O", 0.4079, 0.369, 0.2333], ["La", 0.056, 0.8846, 0.0955], ["O", 0.9664, 0.1527, 0.5095], ["La", 0.594, 0.1472, 0.9819], ["O", 0.3062, 0.9074, 0.3616], ["O", 0.4884, 0.9541, 0.5859], ["La", 0.0371, 0.2235, 0.8862], ["La", 0.8841, 0.6972, 0.9283], ["O", 0.645, 0.776, 0.724], ["O", 0.8207, 0.1875, 0.9486], ["O", 0.2377, 0.5057, 0.0351], ["O", 0.1599, 0.1555, 0.7439], ["O", 0.1795, 0.398, 0.2632], ["O", 0.2191, 0.4012, 0.4949], ["Ba", 0.5172, 0.7824, 0.3708], ["O", 0.0045, 0.8841, 0.2843], ["La", 0.3003, 0.9613, 0.549], ["O", 0.9353, 0.3746, 0.7826], ["La", 0.7513, 0.9778, 0.2282], ["O", 0.723, 0.9255, 0.4215], ["La", 0.8574, 0.7454, 0.3606], ["O", 0.897, 0.5246, 0.0236], ["O", 0.216, 0.9256, 0.7362], ["La", 0.7645, 0.5231, 0.1935], ["Ba", 0.6117, 0.4886, 0.52], ["La", 0.6029, 0.7805, 0.0688], ["La", 0.0605, 0.0596, 0.3684], ["La", 0.8396, 0.2735, 0.4121], ["O", 0.6815, 0.409, 0.3347], ["O", 0.4427, 0.1784, 0.1017], ["La", 0.6077, 0.0693, 0.4934], ["O", 0.9159, 0.3854, 0.2614], ["O", 0.9211, 0.8682, 0.7548], ["La", 0.1007, 0.289, 0.6097], ["La", 0.3567, 0.5475, 0.2572], ["La", 0.0401, 0.0228, 0.6629], ["O", 0.8571, 0.8574, 0.0422], ["O", 0.7874, 0.6744, 0.5304], ["O", 0.9337, 0.6101, 0.275], ["La", 0.8775, 0.2524, 0.1292], ["O", 0.7, 0.0266, 0.6889], ["O", 0.2172, 0.1458, 0.252], ["O", 0.9207, 0.1278, 0.7545], ["O", 0.9398, 0.3929, 0.5226], ["O", 0.4349, 0.5786, 0.4338], ["La", 0.5701, 0.2773, 0.232], ["La", 0.0622, 0.4875, 0.3857], ["La", 0.1578, 0.7722, 0.3932], ["O", 0.6922, 0.139, 0.169], ["O", 0.4447, 0.084, 0.847], ["O", 0.7055, 0.3642, 0.0916], ["O", 0.2721, 0.7579, 0.5566], ["O", 0.0386, 0.0322, 0.9605], ["La", 0.2986, 0.2649, 0.3818], ["La", 0.3051, 0.5569, 0.5992], ["La", 0.7769, 0.8487, 0.6175], ["La", 0.1271, 0.4969, 0.8605], ["La", 0.7748, 0.412, 0.9084], ["O", 0.0602, 0.6297, 0.5254], ["O", 0.6485, 0.9675, 0.9477], ["O", 0.4489, 0.6916, 0.1582], ["O", 0.7065, 0.7151, 0.2493], ["O", 0.6232, 0.2861, 0.8373], ["O", 0.2031, 0.4073, 0.7269], ["O", 0.2569, 0.9297, 0.0647], ["O", 0.4654, 0.5012, 0.6875], ["La", 0.373, 0.0178, 0.2062], ["La", 0.2549, 0.0423, 0.893], ["Ba", 0.2976, 0.7207, 0.9918], ["La", 0.2528, 0.3017, 0.1051], ["O", 0.8967, 0.1244, 0.2791], ["O", 0.4896, 0.7684, 0.9034], ["O", 0.0487, 0.3326, 0.0424], ["O", 0.6853, 0.2441, 0.5403], ["O", 0.2065, 0.1367, 0.5056], ["O", 0.558, 0.9256, 0.2063], ["La", 0.5715, 0.6201, 0.8109], ["La", 0.0645, 0.5271, 0.1287], ["O", 0.6893, 0.6294, 0.9766], ["La", 0.5359, 0.9281, 0.7847], ["O", 0.0635, 0.7117, 0.0197], ["La", 0.8425, 0.9931, 0.8941], ["La", 0.8967, 0.5376, 0.6418], ["O", 0.4721, 0.1501, 0.3726], ["O", 0.7313, 0.5229, 0.7511], ["O", 0.1833, 0.6306, 0.2789], ["O", 0.9909, 0.6235, 0.7833]]}, "run_times": ["r²SCAN and HSE06 on the channel's crystal in our DFT code (8 atoms): 8 s on 16 vCPUs (Intel Xeon).", "melt, quench and vibrations of the glass with PET-MAD, 6 runs (93 atoms): 1,016 to 1,353 s each on 4 vCPUs (AMD EPYC).", "r²SCAN relaxation of the glass in our DFT code, 6 runs (93 atoms): 208 to 926 s each on 16 vCPUs (Intel Xeon).", "levels of the glass in our DFT code, once with HSE06 and twice with dielectric-dependent PBE0, 6 runs (93 atoms): 450 to 1,566 s each on 16 vCPUs (Intel Xeon).", "melt and quench of the insulator on the channel with PET-MAD, 10 runs (261 atoms): 1,028 to 2,006 s each on 16 vCPUs (AMD EPYC).", "r²SCAN relaxation of the stack in our DFT code, 10 runs (357 atoms): 230 to 649 s each on 16 vCPUs (Intel Xeon)."]}